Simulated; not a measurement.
{"material": "amorphous SiO₂/largely crystalline HfO₂ with an oxide layer of 75% B and 25% Ga", "family": "dipole layers between amorphous silica and largely crystalline hafnia", "design": {"dopant": "B", "codopant": "Ga", "share": 25}, "added_cations_1e14_per_cm2": {"B": 5.44, "Ga": 1.81}, "method": "Learned potentials made this structure. NEP89 quenched the two films, and PET-MAD relaxed them, and then, with every mass set to 25 u, melted the middle of the stack at 5000 K, held it at 3200 K for 4.5 ps, cooled it to 1400 K in 9 ps and then to 100 K, and relaxed it. r²SCAN at 500 eV (PAW, Γ point, dipole correction) then relaxed it for up to 12 steps, towards 0.12 eV/Å. Atoms tagged 0 stayed where the potentials put them, and those tagged 2 moved as one body. The undoped stacks' and crystalline oxides' values were calculated beforehand in the DFT code, with the same PAW files. A threshold shift is the vacuum step of a blank, which is the same stack with a layer of HfO₂, less this stack's.", "check_against_measurements": "This method missed its check: for six elements, differences between mean shifts were 0.32 V off, where 0.25 was allowed and predicting no change gives 0.44. That supports a large change's direction, and not its size. The other quantities are unchecked. No measured shift was compared for B. No measured shift was compared for Ga.", "limits": "There is no silicon channel, gate metal or fixed charge, and the layer was put at the interface by hand. The potentials have no explicit long-range electrostatics. PET-MAD's energies favour large dipoles more than r²SCAN's do, so it probably exaggerates differences between layers. The slab's free faces can set its gap. The melt's height is fixed by an assumed volume for each oxide, which the added thickness mostly repeats.", "note": "This is one small glass. Its step scatters from glass to glass by 0.6 to 1.2 V, depending on the layer, so only the mean of many is a prediction. A state's shares are as the DFT code divides it among the atoms, and another division would give other shares.", "zero_of_the_shifts": "The blank only adds HfO₂ to HfO₂, which should shift nothing, yet its vacuum step lies 0.26 ± 0.05 V from that of the stack with no layer, for an unknown cause. So the zero of these shifts is unsure by about that much, and those from the blank were mostly more negative than the measured ones.", "threshold_shift_of_all_cells_V": {"mean": 0.026, "standard_error": 0.08, "cells": 128, "mean_from_the_stack_with_no_layer": 0.29}, "r2SCAN": {"vacuum_step_hafnia_less_silica_eV": -1.445, "slab_gap_eV": 4.269, "highest_filled_state_shares": {"O": 0.94, "Si": 0.0, "Hf": 0.03, "B": 0.03, "Ga": 0.0}, "lowest_empty_state_shares": {"O": 0.39, "Si": 0.0, "Hf": 0.61, "B": 0.0, "Ga": 0.01}, "threshold_shift_V": 0.274, "largest_force_left_eV_per_angstrom": 0.073, "dopants": {"B": {"effective_coordination_number": 3.15, "oxygen_bond_angstrom": 1.386, "share_of_its_oxygens_on_Si": 0.38, "share_of_its_oxygens_on_Hf": 0.56}, "Ga": {"effective_coordination_number": 4.35, "oxygen_bond_angstrom": 1.892, "share_of_its_oxygens_on_Si": 0.11, "share_of_its_oxygens_on_Hf": 0.89}}, "Si_O_Si_bridges": 43, "oxygens_on_one_Si": 10, "O_O_bonds": 0}, "structure_from_the_learned_potentials": {"cell_angstrom": [10.5, 10.5, 28.0], "elements": "O O O O O Si Si O O O O O O O Si O O Si O O O Si Si Si Si O O Si O O O Si O Si O O O O O O O Si O O O Si O Si O O Si Si O O Si O Si O O Si Si O O O Si O Si O O Si O Si Hf Hf Hf Hf Hf O O O O Hf O O Hf O Hf Hf Hf O O O O Hf O Hf O O O O O O O O O O O O O O O Hf Hf O Hf O Hf O O O Hf O Hf O O O O Hf O Hf O Hf Hf Hf O O O O O O O O O Hf B B B O O Ga B O B O O O O O O O B O O Ga", "tags": "11101111001111100001111010001011000001101101100001000001001011000110000121212121212221212211122211122221221121121221221211112211111121221221221111111111111111111111", "positions_angstrom": [[2.234, 10.486, 14.88], [0.093, 6.196, 10.723], [2.138, 4.832, 9.831], [6.349, 4.383, 5.497], [6.897, 8.664, 9.364], [6.092, 7.117, 13.184], [1.71, 6.07, 10.834], [5.782, 7.592, 11.649], [3.03, 7.819, 5.849], [0.044, 4.913, 8.228], [0.007, 0.09, 9.914], [7.373, 2.034, 11.512], [9.93, 6.83, 14.034], [5.365, 3.378, 12.558], [0.712, 0.003, 14.315], [4.617, 9.996, 6.018], [5.6, 1.878, 5.503], [1.66, 4.864, 8.284], [2.139, 3.711, 7.252], [1.999, 5.725, 12.386], [8.012, 6.561, 10.719], [5.774, 2.32, 11.407], [2.479, 8.736, 9.196], [7.954, 4.515, 5.761], [6.626, 7.301, 10.315], [3.749, 8.804, 8.198], [10.024, 2.492, 7.183], [2.183, 3.877, 5.631], [5.683, 2.944, 9.918], [4.959, 3.397, 7.577], [2.862, 9.888, 10.275], [8.769, 2.819, 11.171], [3.728, 3.622, 5.201], [8.817, 10.15, 5.897], [9.662, 0.844, 5.166], [1.021, 2.878, 5.035], [1.15, 9.013, 8.196], [4.653, 1.116, 11.427], [6.153, 6.454, 9.001], [2.187, 6.271, 7.689], [8.937, 4.125, 12.157], [3.274, 0.926, 10.535], [5.723, 0.973, 7.976], [9.556, 8.277, 9.462], [2.318, 7.442, 10.183], [6.803, 7.678, 8.048], [1.872, 5.429, 5.222], [10.202, 9.527, 8.68], [5.679, 7.827, 6.879], [10.396, 1.408, 14.72], [5.149, 3.364, 5.949], [10.038, 2.383, 5.555], [9.385, 9.998, 7.399], [8.171, 4.303, 7.377], [5.798, 0.552, 6.394], [3.528, 1.698, 9.128], [9.48, 3.697, 8.125], [8.848, 3.365, 5.015], [9.926, 1.863, 11.691], [4.233, 8.568, 6.684], [9.445, 7.306, 10.719], [9.016, 3.206, 9.609], [7.244, 10.468, 6.014], [8.555, 5.945, 5.245], [9.135, 7.288, 5.964], [1.936, 1.546, 11.184], [4.975, 2.242, 8.661], [8.223, 7.359, 7.323], [0.26, 7.228, 6.142], [1.817, 6.752, 6.177], [8.934, 8.699, 5.163], [0.515, 0.756, 11.336], [0.95, 1.406, 22.549], [10.444, 4.991, 18.78], [3.545, 3.156, 21.464], [4.654, 8.388, 18.566], [8.793, 6.656, 21.44], [3.437, 1.36, 17.153], [2.428, 4.905, 21.168], [6.586, 8.965, 18.33], [7.673, 4.907, 21.156], [4.661, 4.995, 18.664], [4.916, 3.16, 22.937], [7.358, 10.151, 22.974], [6.21, 1.405, 22.56], [8.92, 10.219, 19.421], [3.546, 6.658, 21.461], [1.092, 5.376, 14.134], [8.791, 10.156, 21.44], [2.102, 3.154, 22.985], [7.264, 4.088, 13.821], [1.002, 6.534, 19.161], [4.772, 9.47, 16.697], [6.21, 4.906, 22.557], [10.16, 3.156, 22.916], [0.954, 4.904, 22.551], [8.728, 0.885, 17.225], [9.126, 3.086, 19.118], [7.909, 4.631, 16.35], [4.955, 1.412, 20.978], [4.955, 8.406, 20.977], [7.359, 6.656, 22.972], [2.101, 6.657, 22.977], [0.752, 1.536, 16.94], [7.674, 8.406, 21.153], [10.202, 1.41, 20.959], [6.56, 4.445, 18.441], [1.137, 10.462, 19.243], [10.203, 8.41, 20.961], [5.631, 6.751, 17.453], [3.857, 4.4, 17.017], [6.212, 8.404, 22.556], [8.446, 8.464, 18.619], [7.358, 3.157, 22.974], [0.954, 8.407, 22.548], [2.658, 8.673, 17.611], [3.543, 10.159, 21.46], [4.914, 10.159, 22.932], [10.089, 5.425, 16.692], [2.1, 10.157, 22.981], [10.359, 7.583, 15.932], [8.569, 6.493, 19.155], [4.6, 1.41, 18.855], [6.41, 1.684, 18.488], [10.161, 6.657, 22.915], [4.914, 6.658, 22.937], [1.291, 3.664, 18.412], [6.37, 8.527, 16.01], [1.564, 6.759, 15.391], [1.353, 8.506, 19.082], [3.857, 3.193, 19.355], [2.386, 3.127, 16.851], [8.791, 3.157, 21.441], [10.192, 1.179, 18.758], [2.427, 1.409, 21.166], [10.202, 4.905, 20.963], [10.305, 8.518, 17.77], [2.429, 8.41, 21.167], [4.953, 4.911, 20.978], [3.929, 10.093, 19.405], [10.158, 10.162, 22.914], [7.674, 1.406, 21.162], [8.15, 7.508, 16.679], [7.66, 2.852, 17.513], [7.792, 0.724, 16.173], [9.284, 4.449, 15.928], [9.006, 7.414, 13.222], [9.607, 3.079, 16.347], [5.543, 5.598, 13.28], [7.353, 5.938, 17.556], [8.56, 4.204, 13.473], [1.749, 3.801, 15.116], [6.067, 4.346, 13.212], [0.661, 10.359, 12.688], [7.691, 7.212, 13.536], [9.424, 8.116, 12.129], [5.452, 8.014, 14.335], [10.414, 9.297, 15.024], [7.123, 1.848, 15.856], [7.548, 10.007, 15.626], [10.39, 1.972, 15.951], [3.764, 6.725, 19.35], [9.534, 4.448, 14.441], [3.047, 10.14, 16.437]]}, "structure_after_r2SCAN": {"cell_angstrom": [10.5, 10.5, 28.0], "elements": "O O O O O Si Si O O O O O O O Si O O Si O O O Si Si Si Si O O Si O O O Si O Si O O O O O O O Si O O O Si O Si O O Si Si O O Si O Si O O Si Si O O O Si O Si O O Si O Si Hf Hf Hf Hf Hf O O O O Hf O O Hf O Hf Hf Hf O O O O Hf O Hf O O O O O O O O O O O O O O O Hf Hf O Hf O Hf O O O Hf O Hf O O O O Hf O Hf O Hf Hf Hf O O O O O O O O O Hf B B B O O Ga B O B O O O O O O O B O O Ga", "tags": "11101111001111100001111010001011000001101101100001000001001011000110000121212121212221212211122211122221221121121221221211112211111121221221221111111111111111111111", "positions_angstrom": [[2.245, 10.534, 14.703], [0.091, 6.256, 10.798], [2.112, 4.836, 9.835], [6.349, 4.383, 5.497], [6.894, 8.663, 9.358], [5.994, 7.113, 13.133], [1.712, 6.091, 10.824], [5.733, 7.585, 11.595], [3.03, 7.819, 5.849], [0.044, 4.913, 8.228], [-0.004, 0.137, 9.86], [7.358, 1.975, 11.482], [9.846, 6.857, 13.966], [5.35, 3.324, 12.556], [0.71, 0.031, 14.19], [4.617, 9.996, 6.018], [5.6, 1.878, 5.503], [1.66, 4.864, 8.284], [2.139, 3.711, 7.252], [2.051, 5.742, 12.357], [8.001, 6.559, 10.711], [5.761, 2.275, 11.401], [2.475, 8.74, 9.186], [7.954, 4.515, 5.761], [6.617, 7.295, 10.294], [3.749, 8.804, 8.198], [10.024, 2.492, 7.183], [2.183, 3.877, 5.631], [5.66, 2.927, 9.926], [4.959, 3.397, 7.577], [2.822, 9.897, 10.266], [8.733, 2.788, 11.127], [3.728, 3.622, 5.201], [8.817, 10.15, 5.897], [9.662, 0.844, 5.166], [1.021, 2.878, 5.035], [1.15, 9.013, 8.196], [4.636, 1.08, 11.408], [6.158, 6.446, 8.983], [2.187, 6.271, 7.689], [8.854, 4.131, 12.052], [3.258, 0.926, 10.516], [5.723, 0.973, 7.976], [9.556, 8.29, 9.472], [2.326, 7.445, 10.162], [6.803, 7.678, 8.048], [1.872, 5.429, 5.222], [10.202, 9.527, 8.68], [5.679, 7.827, 6.879], [10.399, 1.441, 14.564], [5.149, 3.364, 5.949], [10.038, 2.383, 5.555], [9.385, 9.998, 7.399], [8.171, 4.303, 7.377], [5.798, 0.552, 6.394], [3.516, 1.689, 9.106], [9.48, 3.697, 8.125], [8.848, 3.365, 5.015], [9.921, 1.885, 11.664], [4.233, 8.568, 6.684], [9.418, 7.339, 10.738], [8.99, 3.161, 9.572], [7.244, 10.468, 6.014], [8.555, 5.945, 5.245], [9.135, 7.288, 5.964], [1.928, 1.58, 11.152], [4.966, 2.238, 8.656], [8.223, 7.359, 7.323], [0.26, 7.228, 6.142], [1.817, 6.752, 6.177], [8.934, 8.699, 5.163], [0.507, 0.787, 11.277], [0.937, 1.449, 22.364], [10.44, 5.019, 18.611], [3.532, 3.199, 21.279], [4.656, 8.433, 18.372], [8.78, 6.699, 21.256], [3.464, 1.403, 16.964], [2.415, 4.948, 20.983], [6.582, 9.003, 18.141], [7.66, 4.95, 20.971], [4.643, 5.05, 18.477], [4.902, 3.203, 22.752], [7.345, 10.193, 22.789], [6.197, 1.447, 22.375], [8.888, 10.274, 19.241], [3.533, 6.701, 21.276], [1.064, 5.403, 14.047], [8.778, 10.199, 21.255], [2.089, 3.196, 22.8], [7.245, 4.118, 13.768], [0.98, 6.571, 18.983], [4.795, 9.517, 16.516], [6.197, 4.949, 22.372], [10.147, 3.198, 22.731], [0.941, 4.946, 22.366], [8.742, 0.888, 17.015], [9.107, 3.106, 18.949], [7.938, 4.677, 16.221], [4.942, 1.455, 20.793], [4.942, 8.449, 20.792], [7.346, 6.699, 22.786], [2.088, 6.699, 22.792], [0.765, 1.561, 16.776], [7.661, 8.448, 20.968], [10.189, 1.452, 20.774], [6.532, 4.464, 18.256], [1.109, 10.484, 19.104], [10.19, 8.453, 20.776], [5.635, 6.787, 17.298], [3.831, 4.475, 16.835], [6.198, 8.446, 22.37], [8.438, 8.51, 18.464], [7.345, 3.2, 22.788], [0.941, 8.45, 22.363], [2.653, 8.722, 17.404], [3.53, 10.202, 21.275], [4.901, 10.202, 22.747], [10.126, 5.448, 16.514], [2.086, 10.2, 22.796], [10.372, 7.627, 15.82], [8.559, 6.522, 18.986], [4.596, 1.445, 18.683], [6.4, 1.695, 18.296], [10.148, 6.7, 22.73], [4.901, 6.7, 22.752], [1.287, 3.69, 18.273], [6.38, 8.549, 15.823], [1.565, 6.809, 15.258], [1.386, 8.545, 18.905], [3.852, 3.231, 19.158], [2.395, 3.156, 16.715], [8.778, 3.2, 21.256], [10.186, 1.206, 18.576], [2.414, 1.451, 20.981], [10.189, 4.947, 20.778], [10.304, 8.565, 17.646], [2.416, 8.453, 20.982], [4.94, 4.954, 20.793], [3.903, 10.126, 19.218], [10.145, 10.205, 22.729], [7.661, 1.448, 20.977], [8.157, 7.552, 16.541], [7.649, 2.88, 17.343], [7.797, 0.749, 15.97], [9.3, 4.471, 15.786], [8.896, 7.46, 13.204], [9.612, 3.101, 16.207], [5.507, 5.576, 13.188], [7.355, 5.975, 17.412], [8.525, 4.218, 13.376], [1.717, 3.824, 15.004], [6.038, 4.328, 13.165], [0.645, 10.328, 12.574], [7.581, 7.278, 13.562], [9.282, 8.189, 12.116], [5.296, 7.998, 14.251], [10.419, 9.344, 14.929], [7.134, 1.887, 15.671], [7.525, 10.041, 15.405], [10.399, 2.005, 15.795], [3.74, 6.784, 19.161], [9.529, 4.458, 14.303], [3.079, 10.184, 16.241]]}, "run_times": ["melt and quench of 2 cells with the learned potential PET-MAD, 64 runs (164 atoms): 2,203 to 5,410 s each on 4 vCPUs (AMD EPYC, Intel Xeon).", "r²SCAN relaxation, 128 runs (164 atoms): 99 to 746 s each on 16 vCPUs (AMD EPYC, Intel Xeon).", "HSE06 single point, 4 runs (164 atoms): 382 to 985 s each on 16 vCPUs (AMD EPYC, Intel Xeon)."]}